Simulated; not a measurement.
{"formula": "LaNiC2", "space_group": "Amm2", "property": "sound speeds, the Debye temperature, and rough estimates of the thermal conductivity", "method": {"name": "Christoffel's equation for sound, starting from the crystal as relaxed in r²SCAN+D4", "program": "dft", "run_in": "r²SCAN+D4", "by_quantity": ["Debye temperature, longitudinal speed of sound, transverse speed of sound: r²SCAN+D4, from the elastic constants"], "in_general": "The elastic constants, from strained cells in the ground state's own method, give the speeds and the Debye temperature. Cahill's model gives the conductivity of a glass, and Slack's formula a rough one for the crystal, with no scattering calculated and the anharmonicity guessed from Poisson's ratio. In our test on 51 measured crystals, with r²SCAN's elastic constants, Slack's was typically off by a factor of 2.6, either way. The ground state's own program gives the stresses. Our own scripts fit the elastic constants to them, and apply the published formulas."}, "structure": {"cell": {"a": 3.993, "b": 4.528, "c": 6.101}, "sites": [["La", "2a", 0, 0, 0], ["Ni", "2b", 0.5, 0, 0.3894], ["C", "4e", 0.5, 0.1498, 0.6987]], "relaxed_in": "r²SCAN+D4", "starting_structure": "a calculated one from the Materials Project"}, "values": {"longitudinal_sound_speed_of_a_polycrystal_in_km/s": 6.2, "shear_sound_speed_of_a_polycrystal_in_km/s": 3.56, "Debye_mean_of_the_sound_speeds_in_km/s": 3.93, "highest_sound_speed_in_any_direction_in_km/s": 6.94, "lowest_sound_speed_in_any_direction_in_km/s": 3.21, "acoustic_impedance_of_a_polycrystal_in_MRayl": 41.4, "Debye_temperature_from_the_elastic_constants_in_K": 487, "least_lattice_thermal_conductivity_at_300_K_by_Cahill's_model_in_W/(m_K)": 1.1, "lattice_thermal_conductivity_at_300_K_by_Slack's_formula_in_W/(m_K)": null}, "notes_on_the_results": {"notes": ["Sound, from the elastic constants by the DFT code's r²SCAN+D4: in a polycrystal 6.20 km/s lengthwise and 3.56 in shear, from a bulk modulus of 144 GPa, a shear modulus of 84.4 GPa and a density of 6.67 g/cm³. Its acoustic impedance is 41.4 MRayl.", "The three waves' speeds in km/s are 5.52, 3.54 and 3.21 along a; 6.82, 4.15 and 3.21 along b; 6.17, 4.15 and 3.54 along c. Over all directions they range from 3.21 to 6.94.", "Debye temperature: 487 K, from a mean speed of 3.93 km/s, which is over the single crystal's directions and weights the slowest waves most.", "Cahill's model gives 1.10 W/(m K) at 300 K for the conductivity that its lattice would have as a glass, which is roughly the least that it could have.", "In r²SCAN+D4 it is a metal, whose electrons carry and scatter heat, so Slack's estimate is left out.", "A scan of these strained cells with the program dftd4 found no sharp step in D4."]}, "run_times": {"this_calculation": ["r²SCAN+D4 relaxation in a fixed cell for the elastic constants, 7 runs (4 atoms, 19×19×19 k-mesh): from 47 s (5 steps) to 3.6 min (6 steps) on 16 vCPUs, summing to 17 min.", "dftd4, D4 dispersion coefficients under strain (4 atoms): 2 s on 4 vCPUs (AMD EPYC).", "Together these used 4.6 vCPU-hours."]}}